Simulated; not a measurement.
{"formula": "Cu2HgSiSe2S2", "space_group": "Fmm2", "property": "point defect", "of": {"defect": "Cu vacancy"}, "method": {"name": "HSE06 supercell at one k-point, with the atoms held where r²SCAN left them after a search in PBEsol, and corrected for its size", "program": "VASP 6.6.1, with our DFT code for the band gap and the permittivities, and pydefect 0.10.1 for the correction"}, "notes": ["A shallow level's depth isn't the hybrid's own, since the model takes its mass and permittivity from the study in r²SCAN.", "The remaining notes are on the crystal's structure and ground state.", "r²SCAN puts Cu's and Ag's filled d levels too high, so such a compound's gap is typically 0.6 to 1.1 eV too narrow, and can close."], "caution": "Some of these results are doubtful; see the notes after them.", "structure": {"cell": {"a": 7.92, "b": 7.962, "c": 10.574}, "sites": [["Cu", "8b", 0.25, 0.25, 0], ["Hg", "4a", 0, 0, 0.2376], ["Si", "4a", 0, 0, 0.7272], ["Se", "8c", 0, 0.2195, 0.8681], ["S", "8d", 0.2167, 0, 0.6043]], "relaxed_in": "r²SCAN", "starting_structure": "a calculated one from the Open Quantum Materials Database"}, "values": {"host_band_gap_eV": 1.32, "stable_charges": [0, -1], "transition_levels": [{"charges": "0/-1", "above_valence_band_eV": 0.04, "below_conduction_band_eV": 1.28, "kind": "shallow acceptor"}]}, "ground_state": {"method": "r²SCAN", "program": "our DFT code", "energy_above_hull_meV_per_atom": 23, "magnetic_order": "none"}, "notes_on_the_results": {"notes": ["Charges from +1 to −1 were calculated, in a supercell of 48 atoms whose images lie 10.3 Å apart. There, at one mean-value k-point, away from Γ, VASP relaxed six defect structures with PBEsol, and then, with r²SCAN, the best at each charge that the defect held. A relaxation stops, often at its first step in the second functional, once it is predicted to gain under 4 meV more in the first or 8 meV in the second, and that gain is counted. One that runs out of steps may have up to 50 meV left. The size correction (after Kumagai and Oba) uses a static permittivity of 10.9 to 17.2 by axis, from our DFT code's perturbation theory with r²SCAN. That functional gives this crystal a direct gap of only 0.53 eV, so the permittivity is a rough one, from a coarse k-mesh that avoids the points of high symmetry.", "VASP then ran HSE06 on two of the defect's structures and on the perfect cell, with the atoms held. Those are the states that were stable in r²SCAN or might become so, and the hybrid hasn't tested any other charge. The valence-band top is the perfect cell's highest level, moved by r²SCAN's step from its k-point to the true top, and the gap of 1.3 eV is HSE06's by our DFT code. These values leave out spin–orbit coupling, which hardly changes the ground state's gap.", "As the Fermi level rises through the gap, the defect's charge goes from 0 to −1. (0/−1) is shallow: no deeper state of its hole was found, and a hydrogen-like model with a calculated band mass of 0.54 free-electron masses binds it by roughly 0.038 eV. No positive state was found to be stable in the gap.", "Counting from the valence-band top, the study from r²SCAN's energies, in the same gap, has (0/−1) shallow, about 0.038 eV from the valence-band top by a hydrogen-like model.", "At a charge of −1, its 2 nearest S (at first 2.29 Å away) move by under 0.05 Å on average, and its 2 nearest Se (at first 2.43 Å away) move about 0.1 Å inwards.", "In HSE06 some of the charge is in a band at a charge of 0, so that state is left out.", "These further numbers aren't settled. A state at a charge of 0 isn't counted, since some of the charge is in a band. If it is counted, then by HSE06's own states, at 0 and −1, (0/−1) lies 0.08 eV above the valence-band top. The energy of so spread a hole depends on the cell. At its one k-point, the perfect crystal's highest filled level lies 0.20 eV below the valence-band top, and the hole gains up to 0.13 eV by exchange with itself."], "on_the_method": {"known_error": "This sort of defect wasn't checked systematically, but donors' levels deeper than 0.1 eV were 0.3 eV from measured ones on average, and anion vacancies' 0.5 eV."}}, "run_times": {"this_property": ["Our DFT code, r²SCAN single point (8 atoms, 4×4×4 k-mesh): 5 s on 4 vCPUs (AMD EPYC).", "Our DFT code, HSE06 single point with band energies (8 atoms, 5×5×5 k-mesh, bands at 2 k-points): 83 s on 16 vCPUs (AMD EPYC).", "Our DFT code, r²SCAN single point with band energies (8 atoms, 5×5×5 k-mesh, bands at 4 k-points): 11 s on 4 vCPUs (AMD EPYC).", "Our DFT code, r²SCAN DFPT permittivity and Born charges with their ground state (8 atoms, 4×4×4 k-mesh): 7.1 min on 4 vCPUs (AMD EPYC).", "Our DFT code, r²SCAN DFPT Γ-point phonons with their ground state (8 atoms, 4×4×4 k-mesh): 27 s on 16 vCPUs (AMD EPYC).", "pydefect, finite-size charge corrections, 6 runs: 2 s each on 4 vCPUs (AMD EPYC), summing to 12 s.", "Its runs, timed or not, include those on the perfect crystal, and the semilocal search for the defect's structures."]}}